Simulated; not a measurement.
{"formula": "KTaO3", "space_group": "Pm-3m", "property": "the optical frequencies, with the atoms that move in each", "method": {"name": "lattice dynamics at Γ, starting from the crystal as relaxed in rev-vdW-DF2", "program": "VASP 6.6.1", "run_in": "rev-vdW-DF2", "as_run": ["VASP calculated the vibrations at Γ from displacements in rev-vdW-DF2, for the relaxed crystal."], "in_general": "The harmonic frequencies at the zone centre of the primitive cell are calculated in the ground state's own method and magnetic order, for a metal or an insulator. They leave out the longitudinal shift, anharmonicity and the rest of the zone, so they can't show that a crystal is stable. Against 15 or more crystals' measurements, r²SCAN's and HSE06's highest frequency was typically 2 or 3% off, more if soft. Our DFT code gives the force constants, or VASP the forces on displaced atoms, from which our own scripts take them. The scripts impose the crystal's symmetry and the acoustic sum rule, and find the modes."}, "notes": ["VASP calculated the vibrations at Γ from displacements in rev-vdW-DF2, for the relaxed crystal."], "values": {"lowest_optical_vibration_at_Γ_in_cm⁻¹": 63, "highest_vibration_at_Γ_without_the_longitudinal_shift_in_cm⁻¹": 526}, "structure": {"cell": {"a": 4.004}, "sites": [["K", "1a", 0, 0, 0], ["Ta", "1b", 0.5, 0.5, 0.5], ["O", "3c", 0, 0.5, 0.5]], "relaxed_in": "rev-vdW-DF2", "starting_structure": "a measured one from the Crystallography Open Database"}, "notes_on_the_results": {"notes": ["Optical vibrations at Γ in cm⁻¹, each with the element that has the largest share of its kinetic energy: 63 (×3, 69% O), 185 (×3, 81% K), 260 (×3, 100% O), 526 (×3, 100% O). In a polar crystal these are the transverse frequencies.", "Each element's frequency in cm⁻¹, if one of its atoms moved in every primitive cell, all in step, with the other atoms held, as a root mean square over sites and directions: K 167, Ta 54 and O 342. The root mean square of all the frequencies at Γ, with the three acoustic ones as zero, is 277 cm⁻¹."]}, "run_times": {"this_calculation": ["VASP, rev-vdW-DF2 forces in one displaced cell for Γ phonons, 4 runs (5 atoms, 256 k-points): 46 to 51 s each on 16 vCPUs, summing to 3.2 min."]}}